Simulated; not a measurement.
{"formula": "SrCu2GeS4", "space_group": "P3_221", "property": "point defect", "of": {"defect": "Mg on Cu's site"}, "method": {"name": "HSE06 supercell at one k-point, with the atoms held where r²SCAN left them after a search in PBEsol, and corrected for its size", "program": "VASP 6.6.1, with our DFT code for the band gap and the permittivities, and pydefect 0.10.1 for the correction", "known_error": "Twenty donors' levels were 0.13 eV from measured ones on average, but the eight deeper than 0.1 eV were 0.3 off and the worst 1.2."}, "notes": ["This Mg has its usual valence at a charge of +1, so at −1 the last electrons may be trapped on the host's atoms beside it, or lie in its own 3s shell. Only the nearest neighbours are listed, so longer bonds may be left out.", "The remaining notes are on the crystal's structure and ground state.", "r²SCAN puts Cu's and Ag's filled d levels too high, so such a compound's gap is typically 0.6 to 1.1 eV too narrow, and can close."], "caution": "Some of these results are doubtful; see the notes after them.", "values": {"host_band_gap_eV": 2.39, "stable_charges": null, "transition_levels": [{"charges": "+1/-1", "above_valence_band_eV": null, "below_conduction_band_eV": null}]}, "structure": {"cell": {"a": 6.138, "c": 15.208}, "sites": [["Sr", "3a", 0.4454, 0, "2/3"], ["Cu", "6c", 0.0752, 0.4237, 0.5782], ["Ge", "3b", 0.2854, 0, "1/6"], ["S", "6c", 0.0371, 0.5277, 0.948], ["S", "6c", 0.1022, 0.7674, 0.5022]], "relaxed_in": "r²SCAN", "starting_structure": "a measured one from the Crystallography Open Database"}, "ground_state": {"method": "r²SCAN", "program": "our DFT code", "energy_above_hull_meV_per_atom": 0, "magnetic_order": "none"}, "notes_on_the_results": {"notes": ["Charges from +1 to −1 were calculated, in a supercell of 72 atoms whose images lie 10.6 Å apart. There, at one mean-value k-point, away from Γ, VASP relaxed 14 defect structures with PBEsol, and then, with r²SCAN, the best at each charge that the defect held. A relaxation stops, often at its first step in the second functional, once it is predicted to gain under 4 meV more in the first or 8 meV in the second, and that gain is counted. One that runs out of steps may have up to 50 meV left. The size correction (after Kumagai and Oba) uses a static permittivity of 10.7 to 11.0 by axis. Of two sites it is on the one that is lowest at a charge of +1, by 0.00 eV in PBEsol. Its other charges were started only there, and on another site its levels may differ.", "VASP then ran HSE06 on two of the defect's structures and on the perfect cell, with the atoms held. Those are the states that were stable in r²SCAN or might become so, and the hybrid hasn't tested any other charge. The valence-band top is the perfect cell's highest level, moved by r²SCAN's step from its k-point to the true top, and the gap of 2.4 eV is HSE06's by our DFT code.", "As the Fermi level rises through the gap, the defect's charge seems to go from +1 to −1. (+1/−1) isn't settled: at a charge of 0, the search for a trapped electron found only one that has at most a quarter of its orbital on any one atom, and whose depth this method can't give. Such a carrier can still be a small polaron that one atom shares with its neighbours. By r²SCAN or r²SCAN+rVV10, with the self-interaction taken out, most that we examined had over two thirds of their orbital on seven atoms. Whatever that state's energy, the charges +1 and −1 cross 1.92 eV above the valence-band top and 0.47 eV below the conduction-band bottom, so the donor level is at least that deep. The charge of −1 may not be stable at all, since the state at a charge of 0 may lie lower.", "Counting from the valence-band top, the study from r²SCAN's energies, in the same gap, has (+1/−1) unsettled at 1.87 eV.", "At a charge of +1, it has 4 S at 2.37 to 2.44 Å, where Cu had 4 S at 2.29 to 2.34 Å. At a charge of −1, it has 4 S at 2.32 to 2.55 Å, where Cu had 4 S at 2.29 to 2.34 Å (of which 1 S is now 3.41 Å away), and lies 1.2 Å off the site, and one S atom has moved 1.0 Å off its site.", "The remaining notes are on the crystal's structure and ground state.", "The crystal's relaxation began in space group P3_2 with 24 atoms in the primitive cell, and ended within 0.03 Å of the higher symmetry of space group P3_221.", "An estimate puts this formula's other structure higher. It rests on a stored DFT result in ABINIT's r²SCAN, shifted by a fit to the scale of our DFT code's r²SCAN. Only the shift depends on a structure that a learned potential relaxed."]}, "run_times": {"this_property": ["Our DFT code, r²SCAN single point, 2 runs (24 atoms): 23 s (72 k-points) and 28 s (32 k-points) on 4 vCPUs.", "Our DFT code, HSE06 single point with band energies (24 atoms, 32 k-points, bands at 4 k-points): 4.4 min on 16 vCPUs (AMD EPYC).", "Our DFT code, r²SCAN single point with band energies (24 atoms, 50 k-points, bands at 4 k-points): 16 s on 16 vCPUs (AMD EPYC).", "Our DFT code, r²SCAN DFPT Γ-point phonons, permittivity and Born charges with their ground state (24 atoms, 36 k-points, further k-points of its own for the field's response): 4.0 min on 16 vCPUs (Intel Xeon).", "pydefect, finite-size charge corrections, 23 runs: 2 to 5 s each on 4 vCPUs, summing to 71 s.", "Its runs, timed or not, include those on the perfect crystal, and the semilocal search for the defect's structures."]}}